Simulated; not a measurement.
{"formula": "BaYAu2Sb2", "space_group": "P-3m1", "property": "electric field gradients and quadrupole couplings", "method": {"name": "r²SCAN+rVV10", "program": "dft", "known_error": "These runs use's own PAW data, which differ from the ground state's."}, "notes": ["The gradients are for atoms at rest. Vzz is the tensor's principal value of largest size. A coupling is the size of eQVzz/h, for the isotope's tabulated quadrupole moment Q (Stone, IAEA, INDC(NDS)-0833, 2021).", "Spin–orbit coupling is left out, which can move the gradients at and beside Au and Sb. In our tests it moved some heavy elements' by next to nothing, and Bi's in Bi₂Se₃ by over half."], "caution": "Some of these results are doubtful; see the notes after them.", "values": {"sites": {"Ba": {"Vzz_1e21_V_per_m2": -0.52, "asymmetry": 0.0, "isotope": "137Ba", "quadrupole_coupling_size_MHz": 2.98, "highest_NQR_line_MHz": 1.49}, "Y": {"Vzz_1e21_V_per_m2": 1.93, "asymmetry": 0.0}, "Au": {"Vzz_1e21_V_per_m2": 25.7, "asymmetry": 0.0, "Vzz_axis": "along c", "isotope": "197Au", "quadrupole_coupling_size_MHz": 340, "highest_NQR_line_MHz": 170}, "Sb": {"Vzz_1e21_V_per_m2": -11.7, "asymmetry": 0.0, "isotope": "121Sb", "quadrupole_coupling_size_MHz": 154, "highest_NQR_line_MHz": 46.2}}}, "structure": {"cell": {"a": 4.624, "c": 8.828}, "sites": [["Ba", "1a", 0, 0, 0], ["Y", "1b", 0, 0, 0.5], ["Au", "2d", "1/3", "2/3", 0.3167], ["Sb", "2d", "1/3", "2/3", 0.7398]], "relaxed_in": "r²SCAN+rVV10", "starting_structure": "a calculated one from the Alexandria database"}, "ground_state": {"method": "r²SCAN+rVV10", "program": "dft", "energy_above_hull_meV_per_atom": 65, "magnetic_order": "none"}, "notes_on_the_results": {"notes": ["By Löwdin's projections in the DFT code, Au's d orbitals hold 9.65 electrons, and dxy + dx²−y² − (dxz + dyz)/2 − dz² is −0.06, with z along the axis of Vzz. These counts move charge from anions to cations, so they compare only between sites with like neighbours, and to about 0.03 electron. A positive imbalance makes Vzz more positive, but uneven p orbitals, which aren't counted, often outweigh it.", "The gradient at Au is less sure than the known error says. Those of linear gold(I) were 11 to 38% too small, and those of square-planar gold(III) up to 1.9 mm/s off, most of all where the measured one is near zero.", "At Ba, Y and Sb, a coarser mesh of k-points may change the gradient by up to a quarter, or by 0.04 × 10²¹ V/m² where it is small."]}, "run_times": {"this_property": ["r²SCAN+rVV10 single point with electric field gradients (6 atoms, 3,000 k-points): 37 s on 4 vCPUs (Intel Xeon).", "r²SCAN+rVV10 single point with electric field gradients on a coarser k-mesh as a check (6 atoms, 1,536 k-points): 35 s on 4 vCPUs (Intel Xeon).", "r²SCAN+rVV10 single point (6 atoms, 648 k-points): 23 s on 4 vCPUs (AMD EPYC).", "Together these used 6.3 vCPU-minutes."]}}